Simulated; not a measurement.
{"material": "Ta(110) on Mg₂SiO₄(100) (olivine structure)", "family": "metal films on ceramics with which they would react", "design": {"metal": "Ta(110)", "substrate": "Mg2SiO4(100)"}, "interface": "Ta(110) on Mg₂SiO₄(100) (olivine structure)", "metal_structure": "bcc", "model": "A clean film on a clean face, at 0 K. It is strained to a common cell with at least six of its atoms to a layer, and never to a smaller one or a multiple of that, even where the two lattices match, so it usually meets the face at many different sites. The work of adhesion is the work to part them, or twice the metal's surface energy if that is less. The contact angle follows from it by the Young–Dupré equation.", "method": "r²SCAN+rVV10 with PAW at 450 eV, in the DFT code. The learned potential PET-MAD searched for the face's reconstruction and the film's placing, and DFT relaxed the lowest that it found, with the ceramic's lower half held and the film's outer layers rigid. There is no dipole correction. Each material's crystal and surface energy, and an insulator's band edges, were calculated once beforehand, and aren't among this design's timed runs.", "check_against_measurements": {"summary": "This method failed its check. On 45 pairs that would react, changes in the work of adhesion were 1.3 J/m² from those of liquid drops, mostly read at second hand, where 0.45 was allowed and predicting none gives 0.94. Under half of the large changes had the right sign. The drops' works were divided by 0.78, for temperature. A real drop lies on the products of its reaction, while this film lies on the unreacted crystal. The angle was not scored, and the height and any barrier are unchecked.", "properties": {}}, "known_limit": "The work to part is the strained film's, while the metal's surface energy is the unstrained one. The contact angle, the cap on the work of adhesion and any interface energy therefore mix the two, and may be biased where the strain changes the film's area by over 5%, as it does in this cell. The size of that bias wasn't calculated.", "caution": "Some of these results are doubtful; see the notes after them.", "work_of_adhesion_J_per_m2": 1.17, "work_to_part_J_per_m2": 1.17, "work_to_part_before_sides_relax_J_per_m2": 1.78, "work_to_part_by_PET_MAD_J_per_m2": 0.9, "given_back_as_sides_relax_J_per_m2": {"film": 0.36, "ceramic": 0.25}, "contact_angle_degrees": 126, "metal_surface_energy_J_per_m2": 2.86, "ceramic_surface_energy_mean_of_both_faces_J_per_m2": 1.37, "first_layer_above_highest_ceramic_atom_angstrom": 2.3, "first_layer_to_nearest_ceramic_atom": {"Ta–Mg": {"least_angstrom": 2.84, "mean_angstrom": 3.11, "film_atoms": 14, "film_atoms_near_the_least": 12, "near_means_within_angstrom": 0.35}, "Ta–O": {"least_angstrom": 2.16, "mean_angstrom": 3.06, "film_atoms": 14, "film_atoms_near_the_least": 4, "near_means_within_angstrom": 0.35}, "Ta–Si": {"least_angstrom": 3.25, "mean_angstrom": 3.92, "film_atoms": 14, "film_atoms_near_the_least": 4, "near_means_within_angstrom": 0.35}}, "in_the_top_angstrom_of_a_cell_of_the_bare_face": "1 Mg, 2 O and 1 Si", "area_angstrom2": 113.0, "film_principal_strains": [0.0327, 0.0178], "angle_as_laid_between_film_shortest_in_plane_bond_and_face_shortest_repeat_degrees": 35.7, "k_mesh": [5, 1, 1], "electron_barrier_with_HSE06_edges_eV": 2.55, "ceramic_HSE06_gap_on_its_mesh_eV": 6.75, "barrier_range_over_the_middle_atoms_eV": 0.73, "barrier_definition": "The bulk's HSE06 conduction edge, lined up on the electrostatic potential at the slab's middle atoms, less the slab's r²SCAN+rVV10 Fermi level. The range is the span of those atoms' line-ups. That span is between single sites of a thin, relaxed slab, and isn't the mean's error. In 173 test designs the innermost atoms alone moved the mean by at most about 0.25 eV.", "bulk_HSE06_and_r2SCAN_edges_seconds_on_16_CPUs": 66, "crystals": ["Mg₂SiO₄ is indexed in Pnma, with a = 10.146 Å, b = 5.956 Å, c = 4.743 Å, as DFT relaxed it. It started from the Crystallography Open Database's entry 9014297, which PET-MAD relaxed first."], "structure_relaxed_by_PET_MAD": {"cell_angstrom": [[0.0, 4.743, 0.0], [-23.823, 0.0, 0.0], [0.0, 0.0, 29.266]], "elements": ["Mg", "Mg", "Mg", "Mg", "O", "O", "O", "O", "O", "O", "O", "O", "Si", "Si", "Si", "Si", "O", "O", "O", "O", "O", "O", "O", "O", "Mg", "Mg", "Mg", "Mg", "Mg", "Mg", "Mg", "Mg", "O", "O", "O", "O", "O", "O", "O", "O", "Si", "Si", "Si", "Si", "O", "O", "O", "O", "O", "O", "O", "O", "Mg", "Mg", "Mg", "Mg", "Mg", "Mg", "Mg", "Mg", "O", "O", "O", "O", "O", "O", "O", "O", "Si", "Si", "Si", "Si", "O", "O", "O", "O", "O", "O", "O", "O", "Mg", "Mg", "Mg", "Mg", "Mg", "Mg", "Mg", "Mg", "O", "O", "O", "O", "O", "O", "O", "O", "Si", "Si", "Si", "Si", "O", "O", "O", "O", "O", "O", "O", "O", "Mg", "Mg", "Mg", "Mg", "Ta", "Ta", "Ta", "Ta", "Ta", "Ta", "Ta", "Ta", "Ta", "Ta", "Ta", "Ta", "Ta", "Ta", "Ta", "Ta", "Ta", "Ta", "Ta", "Ta", "Ta", "Ta", "Ta", "Ta", "Ta", "Ta", "Ta", "Ta", "Ta", "Ta", "Ta", "Ta", "Ta", "Ta", "Ta", "Ta", "Ta", "Ta", "Ta", "Ta", "Ta", "Ta", "Ta", "Ta", "Ta", "Ta", "Ta", "Ta", "Ta", "Ta", "Ta", "Ta", "Ta", "Ta", "Ta", "Ta"], "positions_angstrom": [[-1.492, 2.573, 5.5], [-7.447, 2.573, 5.5], [-13.403, 2.573, 5.5], [-19.359, 2.573, 5.5], [-3.137, 3.409, 5.678], [-9.093, 3.409, 5.678], [-15.049, 3.409, 5.678], [-21.004, 3.409, 5.678], [-5.801, 3.409, 5.678], [-11.757, 3.409, 5.678], [-17.712, 3.409, 5.678], [-23.668, 3.409, 5.678], [-4.469, 2.757, 6.356], [-10.425, 2.757, 6.356], [-16.38, 2.757, 6.356], [-22.336, 2.757, 6.356], [-4.469, 1.166, 6.511], [-10.424, 1.166, 6.511], [-16.38, 1.166, 6.511], [-22.336, 1.166, 6.511], [-1.491, 1.255, 6.859], [-7.447, 1.255, 6.859], [-13.402, 1.255, 6.859], [-19.358, 1.255, 6.859], [-23.775, 0.024, 7.341], [-5.908, 0.024, 7.341], [-11.864, 0.024, 7.341], [-17.819, 0.024, 7.341], [-3.03, 0.024, 7.342], [-8.986, 0.024, 7.342], [-14.941, 0.024, 7.342], [-20.897, 0.024, 7.342], [-4.469, 3.463, 7.875], [-10.424, 3.463, 7.875], [-16.38, 3.463, 7.875], [-22.336, 3.463, 7.875], [-1.491, 3.612, 8.245], [-7.446, 3.612, 8.245], [-13.402, 3.612, 8.245], [-19.358, 3.612, 8.245], [-1.49, 2.004, 8.363], [-7.446, 2.004, 8.363], [-13.402, 2.004, 8.363], [-19.358, 2.004, 8.363], [-2.788, 1.299, 9.05], [-8.743, 1.299, 9.05], [-14.699, 1.299, 9.05], [-20.655, 1.299, 9.05], [-0.193, 1.299, 9.05], [-6.149, 1.299, 9.05], [-12.104, 1.299, 9.05], [-18.06, 1.299, 9.05], [-4.467, 2.33, 9.618], [-10.422, 2.33, 9.618], [-16.378, 2.33, 9.618], [-22.334, 2.33, 9.618], [-1.473, 4.677, 10.158], [-7.435, 4.721, 10.247], [-13.415, 4.723, 10.248], [-19.379, 4.677, 10.157], [-3.189, 3.678, 10.707], [-9.115, 3.697, 10.837], [-15.066, 3.694, 10.818], [-21.03, 3.638, 10.71], [-5.784, 3.692, 10.82], [-11.735, 3.697, 10.837], [-17.66, 3.678, 10.705], [-23.644, 3.637, 10.711], [-4.452, 4.397, 11.445], [-10.425, 4.393, 11.519], [-16.398, 4.398, 11.444], [-22.337, 4.335, 11.402], [-4.457, 1.262, 11.581], [-10.424, 1.261, 11.68], [-16.393, 1.263, 11.579], [-22.335, 1.198, 11.412], [-1.553, 1.009, 11.941], [-7.401, 1.091, 12.156], [-13.447, 1.092, 12.155], [-19.296, 1.008, 11.942], [0.013, 2.283, 12.396], [-5.918, 2.411, 12.573], [-11.997, 2.435, 12.578], [-17.97, 2.408, 12.352], [-2.88, 2.407, 12.36], [-8.852, 2.434, 12.58], [-14.931, 2.41, 12.576], [-20.862, 2.281, 12.398], [-4.376, 3.653, 12.936], [-10.424, 3.654, 13.019], [-16.473, 3.653, 12.935], [-22.335, 3.529, 12.85], [-1.436, 3.438, 13.229], [-7.372, 3.53, 13.444], [-13.48, 3.531, 13.443], [-19.415, 3.435, 13.227], [-1.341, 0.276, 13.42], [-7.32, 0.372, 13.664], [-13.527, 0.374, 13.662], [-19.505, 0.274, 13.422], [-2.517, 0.925, 14.393], [-8.651, 1.028, 14.413], [-14.903, 1.008, 14.331], [-20.891, 0.903, 13.929], [0.045, 0.904, 13.924], [-5.945, 1.006, 14.334], [-12.198, 1.027, 14.413], [-18.329, 0.916, 14.395], [-4.242, -0.009, 14.506], [-10.425, 0.136, 14.493], [-16.602, -0.012, 14.507], [-22.337, -0.261, 14.508], [-2.138, 1.069, 16.528], [-3.746, 3.405, 17.08], [-5.52, 1.101, 16.722], [-7.11, 3.472, 17.012], [-8.758, 1.08, 16.628], [-10.424, 3.413, 17.063], [-12.087, 1.082, 16.628], [-13.738, 3.474, 17.01], [-15.326, 1.104, 16.723], [-17.102, 3.406, 17.079], [-18.705, 1.072, 16.527], [-20.514, 3.527, 17.004], [-22.334, 1.234, 17.016], [-0.332, 3.527, 17.005], [-0.266, 1.103, 19.038], [-1.954, 3.461, 19.113], [-3.675, 1.072, 19.067], [-5.393, 3.453, 19.146], [-7.059, 1.084, 19.074], [-8.728, 3.452, 19.147], [-10.424, 1.071, 19.104], [-12.121, 3.452, 19.147], [-13.788, 1.085, 19.074], [-15.455, 3.454, 19.146], [-17.173, 1.073, 19.067], [-18.897, 3.462, 19.113], [-20.581, 1.102, 19.042], [-22.335, 3.487, 19.092], [-1.917, 1.086, 21.436], [-3.619, 3.457, 21.436], [-5.321, 1.086, 21.436], [-7.022, 3.457, 21.436], [-8.724, 1.086, 21.436], [-10.426, 3.457, 21.436], [-12.127, 1.086, 21.436], [-13.829, 3.457, 21.436], [-15.53, 1.086, 21.436], [-17.232, 3.457, 21.436], [-18.934, 1.086, 21.436], [-20.635, 3.457, 21.436], [-22.337, 1.086, 21.436], [-0.216, 3.457, 21.436], [-0.216, 1.086, 23.766], [-1.918, 3.457, 23.766], [-3.619, 1.086, 23.766], [-5.321, 3.457, 23.766], [-7.022, 1.086, 23.766], [-8.724, 3.457, 23.766], [-10.426, 1.086, 23.766], [-12.127, 3.457, 23.766], [-13.829, 1.086, 23.766], [-15.53, 3.457, 23.766], [-17.232, 1.086, 23.766], [-18.934, 3.457, 23.766], [-20.635, 1.086, 23.766], [-22.337, 3.457, 23.766]]}, "structure_relaxed_by_DFT": {"cell_angstrom": [[0.0, 4.743, 0.0], [-23.823, 0.0, 0.0], [0.0, 0.0, 29.266]], "elements": ["Mg", "Mg", "Mg", "Mg", "O", "O", "O", "O", "O", "O", "O", "O", "Si", "Si", "Si", "Si", "O", "O", "O", "O", "O", "O", "O", "O", "Mg", "Mg", "Mg", "Mg", "Mg", "Mg", "Mg", "Mg", "O", "O", "O", "O", "O", "O", "O", "O", "Si", "Si", "Si", "Si", "O", "O", "O", "O", "O", "O", "O", "O", "Mg", "Mg", "Mg", "Mg", "Mg", "Mg", "Mg", "Mg", "O", "O", "O", "O", "O", "O", "O", "O", "Si", "Si", "Si", "Si", "O", "O", "O", "O", "O", "O", "O", "O", "Mg", "Mg", "Mg", "Mg", "Mg", "Mg", "Mg", "Mg", "O", "O", "O", "O", "O", "O", "O", "O", "Si", "Si", "Si", "Si", "O", "O", "O", "O", "O", "O", "O", "O", "Mg", "Mg", "Mg", "Mg", "Ta", "Ta", "Ta", "Ta", "Ta", "Ta", "Ta", "Ta", "Ta", "Ta", "Ta", "Ta", "Ta", "Ta", "Ta", "Ta", "Ta", "Ta", "Ta", "Ta", "Ta", "Ta", "Ta", "Ta", "Ta", "Ta", "Ta", "Ta", "Ta", "Ta", "Ta", "Ta", "Ta", "Ta", "Ta", "Ta", "Ta", "Ta", "Ta", "Ta", "Ta", "Ta", "Ta", "Ta", "Ta", "Ta", "Ta", "Ta", "Ta", "Ta", "Ta", "Ta", "Ta", "Ta", "Ta", "Ta"], "positions_angstrom": [[-1.492, 2.573, 5.5], [-7.447, 2.573, 5.5], [-13.403, 2.573, 5.5], [-19.359, 2.573, 5.5], [-3.137, 3.409, 5.678], [-9.093, 3.409, 5.678], [-15.049, 3.409, 5.678], [-21.004, 3.409, 5.678], [-5.801, 3.409, 5.678], [-11.757, 3.409, 5.678], [-17.712, 3.409, 5.678], [-23.668, 3.409, 5.678], [-4.469, 2.757, 6.356], [-10.425, 2.757, 6.356], [-16.38, 2.757, 6.356], [-22.336, 2.757, 6.356], [-4.469, 1.166, 6.511], [-10.424, 1.166, 6.511], [-16.38, 1.166, 6.511], [-22.336, 1.166, 6.511], [-1.491, 1.255, 6.859], [-7.447, 1.255, 6.859], [-13.402, 1.255, 6.859], [-19.358, 1.255, 6.859], [-23.775, 0.024, 7.341], [-5.908, 0.024, 7.341], [-11.864, 0.024, 7.341], [-17.819, 0.024, 7.341], [-3.03, 0.024, 7.342], [-8.986, 0.024, 7.342], [-14.941, 0.024, 7.342], [-20.897, 0.024, 7.342], [-4.469, 3.463, 7.875], [-10.424, 3.463, 7.875], [-16.38, 3.463, 7.875], [-22.336, 3.463, 7.875], [-1.491, 3.612, 8.245], [-7.446, 3.612, 8.245], [-13.402, 3.612, 8.245], [-19.358, 3.612, 8.245], [-1.49, 2.004, 8.363], [-7.446, 2.004, 8.363], [-13.402, 2.004, 8.363], [-19.358, 2.004, 8.363], [-2.788, 1.299, 9.05], [-8.743, 1.299, 9.05], [-14.699, 1.299, 9.05], [-20.655, 1.299, 9.05], [-0.193, 1.299, 9.05], [-6.149, 1.299, 9.05], [-12.104, 1.299, 9.05], [-18.06, 1.299, 9.05], [-4.467, 2.33, 9.618], [-10.422, 2.33, 9.618], [-16.378, 2.33, 9.618], [-22.334, 2.33, 9.618], [-1.475, 4.678, 10.151], [-7.435, 4.721, 10.226], [-13.412, 4.721, 10.225], [-19.372, 4.678, 10.151], [-3.174, 3.664, 10.704], [-9.116, 3.685, 10.79], [-15.071, 3.677, 10.794], [-21.028, 3.634, 10.712], [-5.776, 3.677, 10.795], [-11.73, 3.686, 10.79], [-17.674, 3.663, 10.705], [-23.642, 3.634, 10.712], [-4.447, 4.376, 11.434], [-10.423, 4.384, 11.474], [-16.4, 4.375, 11.433], [-22.335, 4.328, 11.403], [-4.446, 1.242, 11.556], [-10.423, 1.25, 11.639], [-16.402, 1.242, 11.555], [-22.335, 1.192, 11.444], [-1.525, 1.008, 11.932], [-7.439, 1.082, 12.062], [-13.407, 1.082, 12.059], [-19.322, 1.008, 11.932], [0.008, 2.284, 12.41], [-5.934, 2.386, 12.536], [-11.984, 2.421, 12.52], [-17.957, 2.378, 12.374], [-2.89, 2.379, 12.372], [-8.863, 2.421, 12.522], [-14.914, 2.386, 12.534], [-20.854, 2.284, 12.41], [-4.383, 3.629, 12.92], [-10.424, 3.64, 12.965], [-16.465, 3.629, 12.92], [-22.335, 3.533, 12.86], [-1.444, 3.428, 13.244], [-7.392, 3.519, 13.408], [-13.456, 3.519, 13.405], [-19.403, 3.428, 13.244], [-1.365, 0.268, 13.41], [-7.345, 0.369, 13.566], [-13.503, 0.369, 13.564], [-19.482, 0.268, 13.41], [-2.592, 0.935, 14.317], [-8.662, 1.006, 14.352], [-14.877, 1.015, 14.179], [-20.846, 0.896, 13.999], [-0.0, 0.896, 13.999], [-5.972, 1.015, 14.184], [-12.187, 1.006, 14.352], [-18.255, 0.937, 14.316], [-4.337, -0.02, 14.474], [-10.425, 0.067, 14.454], [-16.51, -0.02, 14.473], [-22.335, -0.252, 14.498], [-2.193, 1.174, 16.425], [-3.699, 3.453, 17.01], [-5.438, 1.149, 16.817], [-7.1, 3.505, 16.858], [-8.787, 1.122, 16.59], [-10.426, 3.427, 17.004], [-12.063, 1.122, 16.589], [-13.75, 3.505, 16.859], [-15.413, 1.15, 16.82], [-17.15, 3.455, 17.009], [-18.656, 1.177, 16.423], [-20.454, 3.708, 16.929], [-22.336, 1.609, 16.902], [-0.396, 3.705, 16.929], [-0.244, 1.162, 18.927], [-1.947, 3.495, 19.078], [-3.669, 1.116, 19.009], [-5.389, 3.488, 19.071], [-7.065, 1.121, 18.997], [-8.708, 3.48, 19.068], [-10.424, 1.097, 19.025], [-12.14, 3.48, 19.068], [-13.784, 1.122, 18.997], [-15.46, 3.488, 19.071], [-17.181, 1.116, 19.01], [-18.902, 3.496, 19.078], [-20.604, 1.163, 18.926], [-22.336, 3.557, 19.013], [-1.916, 1.107, 21.274], [-3.618, 3.478, 21.274], [-5.319, 1.107, 21.274], [-7.021, 3.478, 21.274], [-8.722, 1.107, 21.274], [-10.424, 3.478, 21.274], [-12.126, 1.107, 21.274], [-13.827, 3.478, 21.274], [-15.529, 1.107, 21.274], [-17.231, 3.478, 21.274], [-18.932, 1.107, 21.274], [-20.634, 3.478, 21.274], [-22.336, 1.107, 21.274], [-0.214, 3.478, 21.274], [-0.214, 1.106, 23.604], [-1.916, 3.478, 23.604], [-3.618, 1.106, 23.604], [-5.319, 3.478, 23.604], [-7.021, 1.106, 23.604], [-8.723, 3.478, 23.604], [-10.424, 1.106, 23.604], [-12.126, 3.478, 23.604], [-13.828, 1.106, 23.604], [-15.529, 3.478, 23.604], [-17.231, 1.106, 23.604], [-18.932, 3.478, 23.604], [-20.634, 1.106, 23.604], [-22.336, 3.478, 23.604]]}, "notes_on_the_results": {"warnings": ["The ceramic's top, from which the height is taken, is at its highest Mg, and 0.20 Å above the bare face's. Of the atoms in its outer 1 Å, 4 of 4 Mg have risen by 0.16 to 0.20 Å, 6 of 10 O have risen by 0.12 to 0.23 Å, 2 of 4 Si have risen by 0.12 Å and 2 of 10 O have sunk by 0.12 to 0.13 Å. The rest have kept their heights within 0.1 Å.", "By PET-MAD's energies of known phases, these two would react, by 0.13 eV an atom. This is their contact before any new phase has grown."]}, "run_times": ["search of a film's placings with PET-MAD (168 atoms): 236 s on 16 vCPUs (AMD EPYC).", "r²SCAN+rVV10 relaxation of a slab, 5 runs (56 to 168 atoms): 61 to 517 s each on 16 vCPUs (AMD EPYC, Intel Xeon).", "r²SCAN+rVV10 levels of a slab (168 atoms): 82 s on 16 vCPUs (AMD EPYC)."]}